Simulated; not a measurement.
{"formula": "Ti3V5O16", "space_group": "Cm", "property": "Bader charges", "method": {"name": "r²SCAN+U (U = 1.4 eV on Ti and 1 eV on V), with Bader's analysis of the density", "program": "our DFT code", "known_error": "In our tests on over 100 crystals, our DFT code's and VASP's mean charges of an element differed by 0.01 e in the median, and by about 0.3 e at most, in perchlorates, where our DFT code's match a calculation with all the electrons."}, "notes": ["Sites are numbered by element in the order of the structure's list, and are given only where an element's atoms differ by 0.05 e or more.", "A Bader charge is not an oxidation state: in a salt it's usually smaller, and in an alloy it also counts how the atoms share the space.", "Our own script averages the atoms' charges, and gives any maximum of the density on a bond between two like atoms of a non-metal or metalloid to those atoms.", "The remaining notes are on the crystal's structure and ground state.", "r²SCAN+U can choose the wrong magnetic order, or give one to a crystal that really has none.", "A U can give moments to a compound with one d electron that really has none, as it does the metal SrVO₃, and VO₂, whose ions really pair."], "caution": "The crystal's structure or ground state is in some doubt; see the notes after the results.", "values": {"mean_charges_e": {"Ti": 2.36, "V": 2.22, "O": -1.14}, "charges_of_unlike_sites_e": {"O1": -1.16, "O2": -1.13, "O3": -1.14, "O4": -1.15, "O5": -1.13, "O6": -1.07, "O7": -1.13, "O8": -1.19, "O9": -1.17, "O10": -1.17, "O11": -1.09, "O12": -1.1}, "mean_basin_volumes_Å3": {"Ti": 6.9, "V": 6.9, "O": 13.0}}, "structure": {"cell": {"a": 10.065, "b": 5.903, "c": 8.844, "beta": 90.06}, "sites": [["Ti", "2a", 0, 0, 0], ["Ti", "4b", 0.0727, 0.2489, 0.4904], ["V", "2a", 0.3281, 0, 0.4883], ["V", "2a", 0.4974, 0, 0.2101], ["V", "2a", 0.8193, 0, 0.7108], ["V", "4b", 0.2522, 0.2495, 0.9837], ["O", "2a", 0.1586, 0, 0.3869], ["O", "2a", 0.1657, 0, 0.8862], ["O", "2a", 0.3439, 0, 0.095], ["O", "2a", 0.4938, 0, 0.603], ["O", "2a", 0.6345, 0, 0.3569], ["O", "2a", 0.6857, 0, 0.8599], ["O", "2a", 0.8321, 0, 0.1004], ["O", "2a", 0.989, 0, 0.5984], ["O", "4b", 0.0855, 0.2564, 0.0951], ["O", "4b", 0.2491, 0.2583, 0.5955], ["O", "4b", 0.398, 0.2876, 0.8613], ["O", "4b", 0.4197, 0.2086, 0.3596]], "relaxed_in": "r²SCAN+U (U = 1.4 eV on Ti and 1 eV on V)", "starting_structure": "a calculated one from the Alexandria database"}, "ground_state": {"method": "r²SCAN+U", "program": "our DFT code", "energy_above_hull_meV_per_atom": 120, "magnetic_order": "ferromagnetic"}, "notes_on_the_results": {"notes": ["The remaining notes are on the crystal's structure and ground state.", "Started from a learned potential's guess instead, DFT relaxes the crystal into another form, with space group P1 and 11.05 Å³ per atom, which is 6 meV per atom lower, and which the energy above the hull doesn't count."]}, "run_times": {"this_property": ["Our DFT code, r²SCAN+U single point with Bader charges (24 atoms, 180 k-points, spin-polarised): 75 s on 16 vCPUs (AMD EPYC)."]}}